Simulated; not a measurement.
{"formula": "UOF4", "space_group": "R3m", "property": "infrared spectrum", "method": {"name": "r²SCAN, from the harmonic vibrations at Γ and the Born charges", "program": "dft", "known_error": "In our tests of r²SCAN on 200 measured infrared and Raman lines of 41 crystals, half of the frequencies were within 1.6% and nine in ten within 7%, soft ones worst, but no intensity was compared with a measurement."}, "notes": ["By symmetry, the optical modes are 10A1 + 17E, seen in both Raman and infrared spectra; and 7A2, seen in neither.", "Only a few kinds of bond are examined in naming a mode's motion, so it may also stretch others.", "The lines are at their harmonic, transverse frequencies. Stability away from Γ wasn't calculated. Intensities are areas, averaged over directions and for a mole of the formula as it's written. A relative one has the largest as 100, and is null where symmetry forbids the line. Brackets give the direction of the field that is absorbed. Only the main shares of the kinetic energy are given.", "In our test on UO₂F₂, two programs' U–O stretches differed by 5 to 7%.", "The values leave out spin–orbit coupling.", "The remaining notes are on the crystal's structure and ground state.", "Where empty 5f levels set the gap, that in r²SCAN can be far narrower than a hybrid functional's, and we haven't tested it against measurement.", "With spin–orbit coupling a gap in r²SCAN is usually too narrow, so it needn't be nearer the real one than the gap without."], "caution": "Some of these results are doubtful; see the notes after them.", "values": {"infrared_active_lines": 27, "strongest_line_cm-1": 328, "its_intensity_km_per_mol": 604, "total_intensity_km_per_mol": 2006, "highest_polar_longitudinal_frequency_cm-1": 924, "lines": [{"frequency_cm-1": 10, "symmetry": "E (⊥ c)", "relative_intensity": 0, "raman_active": true, "kinetic_energy": "F 68%, U 25%"}, {"frequency_cm-1": 45, "symmetry": "A1 (∥ c)", "relative_intensity": 0, "raman_active": true, "kinetic_energy": "F 51%, U 35%"}, {"frequency_cm-1": 50, "symmetry": "A2", "relative_intensity": null, "raman_active": false, "kinetic_energy": "F 63%, U 22%, O 15%"}, {"frequency_cm-1": 57, "symmetry": "E (⊥ c)", "relative_intensity": 0, "raman_active": true, "kinetic_energy": "F 59%, U 29%"}, {"frequency_cm-1": 76, "symmetry": "E (⊥ c)", "relative_intensity": 2, "raman_active": true, "kinetic_energy": "F 50%, U 46%"}, {"frequency_cm-1": 84, "symmetry": "A1 (∥ c)", "relative_intensity": 0, "raman_active": true, "kinetic_energy": "F 48%, U 47%"}, {"frequency_cm-1": 105, "symmetry": "A2", "relative_intensity": null, "raman_active": false, "kinetic_energy": "F 84%"}, {"frequency_cm-1": 115, "symmetry": "E (⊥ c)", "relative_intensity": 6, "raman_active": true, "kinetic_energy": "F 53%, U 28%, O 19%"}, {"frequency_cm-1": 134, "symmetry": "E (⊥ c)", "relative_intensity": 22, "raman_active": true, "kinetic_energy": "F 74%, U 22%"}, {"frequency_cm-1": 142, "symmetry": "E (⊥ c)", "relative_intensity": 25, "raman_active": true, "kinetic_energy": "F 87%"}, {"frequency_cm-1": 146, "symmetry": "A2", "relative_intensity": null, "raman_active": false, "kinetic_energy": "F 72%"}, {"frequency_cm-1": 181, "symmetry": "E (⊥ c)", "relative_intensity": 0, "raman_active": true, "kinetic_energy": "F 91%"}, {"frequency_cm-1": 191, "symmetry": "E (⊥ c)", "relative_intensity": 11, "raman_active": true, "kinetic_energy": "F 83%"}, {"frequency_cm-1": 191, "symmetry": "A1 (∥ c)", "relative_intensity": 4, "raman_active": true, "kinetic_energy": "F 93%"}, {"frequency_cm-1": 195, "symmetry": "A2", "relative_intensity": null, "raman_active": false, "kinetic_energy": "F 73%, U 19%"}, {"frequency_cm-1": 200, "symmetry": "A1 (∥ c)", "relative_intensity": 16, "raman_active": true, "kinetic_energy": "F 91%"}, {"frequency_cm-1": 211, "symmetry": "E (⊥ c)", "relative_intensity": 8, "raman_active": true, "kinetic_energy": "O 65%, F 22%"}, {"frequency_cm-1": 221, "symmetry": "A1 (∥ c)", "relative_intensity": 7, "raman_active": true, "kinetic_energy": "O 73%, F 17%"}, {"frequency_cm-1": 225, "symmetry": "A2", "relative_intensity": null, "raman_active": false, "kinetic_energy": "F 61%, O 34%"}, {"frequency_cm-1": 235, "symmetry": "E (⊥ c)", "relative_intensity": 0, "raman_active": true, "kinetic_energy": "O 47%, F 28%, U 25%"}, {"frequency_cm-1": 258, "symmetry": "A1 (∥ c)", "relative_intensity": 1, "raman_active": true, "kinetic_energy": "F 93%"}, {"frequency_cm-1": 259, "symmetry": "E (⊥ c)", "relative_intensity": 7, "raman_active": true, "kinetic_energy": "F 97%"}, {"frequency_cm-1": 271, "symmetry": "A2", "relative_intensity": null, "raman_active": false, "kinetic_energy": "F 48%, U 33%, O 19%"}, {"frequency_cm-1": 271, "symmetry": "E (⊥ c)", "relative_intensity": 0, "raman_active": true, "kinetic_energy": "F 82%, O 16%"}, {"frequency_cm-1": 304, "symmetry": "A2", "relative_intensity": null, "raman_active": false, "kinetic_energy": "F 98%"}, {"frequency_cm-1": 326, "symmetry": "A1 (∥ c)", "relative_intensity": 23, "raman_active": true, "kinetic_energy": "F 98%"}, {"frequency_cm-1": 328, "symmetry": "E (⊥ c)", "relative_intensity": 100, "raman_active": true, "kinetic_energy": "F 98%"}, {"frequency_cm-1": 460, "symmetry": "E (⊥ c)", "relative_intensity": 21, "raman_active": true, "kinetic_energy": "F 95%"}, {"frequency_cm-1": 543, "symmetry": "E (⊥ c)", "relative_intensity": 2, "raman_active": true, "kinetic_energy": "F 92%"}, {"frequency_cm-1": 554, "symmetry": "A1 (∥ c)", "relative_intensity": 22, "raman_active": true, "kinetic_energy": "F 92%"}, {"frequency_cm-1": 642, "symmetry": "E (⊥ c)", "relative_intensity": 14, "raman_active": true, "kinetic_energy": "F 94%"}, {"frequency_cm-1": 647, "symmetry": "A1 (∥ c)", "relative_intensity": 4, "raman_active": true, "kinetic_energy": "F 93%"}, {"frequency_cm-1": 907, "symmetry": "A1 (∥ c)", "relative_intensity": 18, "raman_active": true, "kinetic_energy": "O 92%", "motion": "stretches U–O"}, {"frequency_cm-1": 916, "symmetry": "E (⊥ c)", "relative_intensity": 19, "raman_active": true, "kinetic_energy": "O 90%", "motion": "stretches U–O"}]}, "structure": {"cell": {"a": 13.348, "c": 5.68}, "sites": [["U", "9b", 0.1379, 0.8621, 0], ["O", "9b", 0.196, 0.804, 0.2012], ["F", "9b", 0.0748, 0.9252, 0.7718], ["F", "9b", 0.0774, 0.9226, 0.261], ["F", "18c", 0.0912, 0.3801, 0.7485]], "relaxed_in": "r²SCAN", "starting_structure": "a measured one from the Crystallography Open Database"}, "ground_state": {"method": "r²SCAN", "program": "dft", "energy_above_hull_meV_per_atom": 27, "magnetic_order": "none"}, "notes_on_the_results": {"notes": ["The Born charges, as means over directions and each element's atoms, are 5.39 for U, −0.84 for O and −1.14 for F. A line's dipole needn't follow from the mean Born charges, since their principal values run from 4.31 to 6.28 for U, from −1.48 to −0.48 for O and from −3.27 to −0.32 for F.", "The polar mode at 10 cm⁻¹ is so soft that a small error in the forces would move it far.", "The lowest vibration at Γ, at 10 cm⁻¹, is too near zero to tell whether the crystal would distort.", "The stiffness against its softest strain is too small, or too uncertain, to tell whether the structure is mechanically stable."]}, "run_times": {"this_property": ["r²SCAN DFPT Γ-point phonons, permittivity and Born charges with their ground state (18 atoms, 80 k-points, 96-point k-mesh for the field's response in a reduced basis): 14 min on 16 vCPUs (AMD EPYC)."]}}